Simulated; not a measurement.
{"property": "XPS core-level shifts at a defect", "host": "crystalline InGaZnO₄, with Ga and Zn ordered in rows", "formula": "InGaZnO4", "space_group": "P2/m", "defect": "Al on a site of Ga next to an interstitial O", "symbol": "Al_Ga–O_i(0)", "charge": 0, "series": ["Core-level shifts of Al in crystalline InGaZnO₄, with Ga and Zn ordered in rows", "Core-level shifts of the host's atoms around a guest on a site of Ga next to an interstitial O in crystalline InGaZnO₄, with Ga and Zn ordered in rows"], "method": "Every value is calculated by DFT, and not measured, in the plane-wave PAW program VASP 6.6.1. The cell has 168 sites, on a lattice from r²SCAN in our DFT code, with one mean-value k-point, a cutoff of 410 eV, a finer grid for the density than usual and the PAW files Al_GW, Ga_d_GW, In_d, O and Zn. The start is the lowest state of this charge in an earlier search of many sites, shapes and spins, in r²SCAN and HSE06. Its relaxation is in the meta-GGA r²SCAN, as a closed shell. That state's bonds, charges and core levels are used to choose at most three atoms, within 5.5 Å of the defect. On that structure, r²SCAN, the screened hybrid HSE06 and the GGA PBEsol give each one's binding energy as the difference of two total energies (ΔSCF), without and with a whole core hole. Its electron leaves the cell, the valence electrons relax, and the atoms and the other core electrons are held. The hole has no spin, and there is no spin–orbit coupling. Such an energy holds a constant of the PAW file, so only its shift is given, from a reference in the same supercell. Our own code aligns each cell with the perfect one by its far atoms' core levels, and takes out the potential of a charged defect's images, as Kumagai and Oba's point charges (Phys. Rev. B 89, 195205) in the crystal's calculated static permittivity. Bader charges are from critic2, with the smooth valence density summed in the whole density's basins, so they can differ from all-electron ones. The warm-ups start from neutral atoms' density, which in a charged cell draws a harmless warning from VASP's mixer (BRMIX).", "definitions": "A positive shift is to a higher binding energy. It's that between two peaks of one sample, with one Fermi level, in the limit of few defects. A defect that moves the Fermi level also moves all the peaks together, which isn't counted. A charged defect's own potential is counted, with no screening by free carriers or by a nearby defect of the other sign. The initial-state part is from the Kohn–Sham core level in the ground state, and the screening part is the rest, which is negative where the electrons screen the hole better than at the reference. The final state is the one that an SCF with a closed shell reached, and there are no satellites, widths or intensities. Few atoms lie beside a dilute defect, so a shift doesn't show that its peak could be seen. A small v is a vacancy.", "lab_check": "This method missed its lab check, whose mark was a mean miss of 25%. On 36 shifts of a host's atom with one or two known bonds changed, r²SCAN's mean miss was 0.63 eV, or 56% of the measured shifts' mean size (59% in HSE06 and 52% in PBEsol). Of the 34 that were measured at 0.3 eV or more, it gave 33 the right sign and 1 almost no shift, but it gave the smaller shift of Si–H in silicon the wrong sign. All are lines of O, C, Si, Ge or As, so no metal's line was checked, and none was measured at a lone defect in a bulk crystal. They are of the same bond at a surface, at an interface or in a film, where its strain, screening and charge differ. Our shift was too large in 13 of the 14 where our defect was charged (mostly O–H), and too small in 15 of the 22 where it was neutral. On 6 shifts between two forms of a guest, mostly in heavily doped or implanted samples, r²SCAN's mean miss was 2.55 eV (89%), with every sign right. Most of that miss is from two shifts in SiO₂ between forms of opposite charge, which it made about 2.5 times too large.", "known_error": "In our tests in r²SCAN, a cell about twice as large moved 35 shifts at 16 charged defects by a mean 0.02 eV (1.5% of their mean size) and at most 0.08, and 12 shifts at 6 neutral ones by a mean 0.04 eV (6%) and at most 0.15, at a deep defect in silicon. A cutoff of 600 eV with harder PAW files for the light elements moved 20 shifts by a mean 0.01 eV (0.7%). Like atoms' core levels in the perfect cells differ by up to 0.04 eV, and mostly by under 0.01, so a shift of under 0.1 eV means little. Searching 61 defects again, with three times the random moves, found a lower state at 7 of their 183 stable charges (4%).", "notes": ["In our tests on a few gas molecules, the frozen core of this PAW file for Al put two Al 2p shifts a mean 0.15 eV (12%) off all-electron ΔSCF's in PySCF."], "lines": [{"line": "Al 2p", "atom": "Al2", "which": "the defect's own Al", "neighbours_in_r²SCAN": "5 O at 1.83 to 1.90 Å", "Bader_charge_in_r²SCAN_e": 2.5, "against": "the line of Al_Ga(0) in the same crystal", "shift_eV": {"r²SCAN": -0.07, "HSE06": -0.08, "PBEsol": -0.08}, "agreement_between_methods": "The three methods agree that it's within 0.1 eV of zero. They span 0.01 eV.", "parts_in_r²SCAN_eV": {"initial_state": -0.08, "screening": 0.01}, "alignment_and_images_included_in_r²SCAN_eV": 0.02, "reference_sites_in_r²SCAN": [{"neighbours": "5 O at 1.80 to 2.08 Å", "Bader_charge_e": 2.5}]}, {"line": "O 1s", "atom": "O1", "which": "part of the defect itself, on no site of O's own or sharing one", "neighbours_in_r²SCAN": "1 O at 1.45 Å, 1 Al at 1.83 Å and 1 In at 2.19 Å", "Bader_charge_in_r²SCAN_e": -0.8, "against": "the mean line of O's sites in the perfect crystal", "shift_eV": {"r²SCAN": 1.74, "HSE06": 1.83, "PBEsol": 1.63}, "agreement_between_methods": "The three methods agree on the sign. They span 0.20 eV, or 12% of their mean size.", "parts_in_r²SCAN_eV": {"initial_state": 1.2, "screening": 0.54}, "alignment_and_images_included_in_r²SCAN_eV": 0.01, "reference_sites_in_r²SCAN": [{"share": 0.25, "neighbours": "2 Ga at 1.88 to 2.15 Å and 2 Zn at 1.97 to 1.98 Å", "Bader_charge_e": -1.3, "shift_from_the_mean_eV": 0.07}, {"share": 0.25, "neighbours": "2 Ga at 1.89 to 1.90 Å and 2 Zn at 1.99 to 2.34 Å", "Bader_charge_e": -1.3, "shift_from_the_mean_eV": 0.27}, {"share": 0.25, "neighbours": "1 Zn at 1.98 Å and 3 In at 2.15 to 2.17 Å", "Bader_charge_e": -1.28, "shift_from_the_mean_eV": -0.24}, {"share": 0.25, "neighbours": "1 Ga at 1.94 Å and 3 In at 2.21 to 2.23 Å", "Bader_charge_e": -1.3, "shift_from_the_mean_eV": -0.1}]}, {"line": "O 1s", "atom": "O6", "which": "of the O at and around the defect, the one with the largest negative initial-state shift, which is on or near a site of its own, 1.8 Å from the nearest part of the defect", "neighbours_in_r²SCAN": "1 Al at 1.84 Å, 2 Zn at 1.97 Å, 1 Ga at 2.01 Å and 1 O at 2.37 Å", "Bader_charge_in_r²SCAN_e": -1.4, "against": "the line of O on the same kind of site in the perfect crystal", "shift_eV": {"r²SCAN": -0.03, "HSE06": -0.05, "PBEsol": -0.01}, "shift_from_the_mean_line_of_all_its_sites_eV": {"r²SCAN": 0.05, "HSE06": 0.01, "PBEsol": 0.08}, "agreement_between_methods": "The three methods agree that it's within 0.1 eV of zero. They span 0.04 eV.", "parts_in_r²SCAN_eV": {"initial_state": -0.25, "screening": 0.22}, "alignment_and_images_included_in_r²SCAN_eV": 0.01, "reference_sites_in_r²SCAN": [{"is_this_atom's": true, "share": 0.25, "neighbours": "2 Ga at 1.88 to 2.15 Å and 2 Zn at 1.97 to 1.98 Å", "Bader_charge_e": -1.3, "shift_from_the_mean_eV": 0.07}, {"share": 0.25, "neighbours": "2 Ga at 1.89 to 1.90 Å and 2 Zn at 1.99 to 2.34 Å", "Bader_charge_e": -1.3, "shift_from_the_mean_eV": 0.27}, {"share": 0.25, "neighbours": "1 Zn at 1.98 Å and 3 In at 2.15 to 2.17 Å", "Bader_charge_e": -1.28, "shift_from_the_mean_eV": -0.24}, {"share": 0.25, "neighbours": "1 Ga at 1.94 Å and 3 In at 2.21 to 2.23 Å", "Bader_charge_e": -1.3, "shift_from_the_mean_eV": -0.1}]}], "structure_in_r²SCAN": {"shape": "One Al lies 0.31 Å from a 5-fold site of Ga, with 5 O at 1.83 to 1.90 Å. One O lies 0.78 Å from a 4-fold site of O, with 1 O at 1.45 Å, 1 Al at 1.83 Å and 1 In at 2.19 Å. Those two atoms are 1.83 Å apart. The site of O that holds O and O is of kind 4 of 4, which has 1 Ga at 1.94 Å and 3 In at 2.21 to 2.23 Å in the perfect crystal.", "largest_force_eV_per_Å": 0.03, "triplet_above_the_closed_shell_at_this_structure_and_k_point_eV": 2.63, "nearest_and_most_shifted_atoms": {"columns": "atom, x, y and z (Å from the defect's middle), Bader charge (e), and initial-state shift (eV; Al 2p, Ga 2p, In 3d, O 1s and Zn 2p) from its own site in the perfect crystal, or for one of the defect's own atoms from its reference", "rows": ["O1 -0.219 -0.126 -0.877 -0.80 +1.20", "Al2 0.219 0.126 0.878 +2.50 -0.08", "O3 0.931 0.532 -1.475 -0.70 +1.20", "O4 0.258 1.956 0.841 -1.42 -0.23", "O5 1.824 -0.758 0.835 -1.42 -0.22", "O6 -1.367 -0.786 1.082 -1.40 -0.25", "O7 0.256 0.143 2.773 -1.41 +0.03", "In8 -1.422 -0.826 -2.562 +1.95 -0.04", "Ga9 -1.380 -0.800 3.093 +1.94 -0.11", "O10 -3.058 0.133 -1.497 -1.28 -0.05", "O11 -1.407 -2.724 -1.504 -1.28 -0.05", "In12 0.364 2.188 -2.663 +1.94 -0.08", "In13 2.075 -0.782 -2.675 +1.94 -0.07", "Zn14 0.337 2.104 3.154 +1.33 +0.00", "Zn15 1.993 -0.767 3.151 +1.33 +0.00", "O16 -1.296 1.111 -3.493 -1.28 +0.16", "O17 -1.278 -2.688 2.906 -1.31 -0.20", "O18 -2.974 0.221 2.915 -1.31 -0.19", "O19 2.073 1.197 -3.710 -1.30 -0.17"]}, "references": {"Al_Ga(0)": "One Al lies on a 5-fold site of Ga, with 5 O at 1.80 to 2.08 Å."}, "primitive_cell_Å": ["6.6346 0.0248 0.0275", "-1.6479 2.8543 0.0000", "1.6985 0.9806 8.6074"], "supercell_matrix": [[-2, -3, 1], [0, 3, -1], [-1, -3, -1]], "nearest_image_Å": 13.2}, "run_times": ["r²SCAN relaxation in VASP, with core levels and a triplet's single point, 2 runs (168 to 169 atoms): 2,175 to 3,347 s each on 16 vCPUs (AMD EPYC).", "r²SCAN relaxation of the perfect cell in VASP, with core levels (168 atoms): 1,183 s on 16 vCPUs (AMD EPYC).", "r²SCAN single point in VASP, and its Bader charges in critic2, 3 runs (168 to 169 atoms): 760 to 1,305 s each on 16 vCPUs (AMD EPYC, Intel Xeon).", "r²SCAN single points without a core hole and with each, in VASP, from a semilocal warm-up, 3 runs (168 to 169 atoms): 2,372 to 3,203 s each on 16 vCPUs (AMD EPYC, Intel Xeon).", "HSE06 single point without a core hole, in VASP, from a semilocal warm-up, 3 runs (168 to 169 atoms): 3,777 to 4,398 s each on 16 vCPUs (AMD EPYC).", "HSE06 single point with a core hole, in VASP, from a semilocal warm-up, 8 runs (168 to 169 atoms): 2,183 to 4,095 s each on 16 vCPUs (AMD EPYC, Intel Xeon).", "PBEsol single points without a core hole and with each, in VASP, from a semilocal warm-up, 3 runs (168 to 169 atoms): 954 to 3,202 s each on 16 vCPUs (AMD EPYC).", "PBEsol single point without a core hole, in VASP, from a semilocal warm-up (168 atoms): 293 s on 16 vCPUs (AMD EPYC)."]}